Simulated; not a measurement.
{"formula": "NiRhVS4", "space_group": "Imma", "property": "plasma frequency and Fermi velocity", "method": {"name": "r²SCAN", "program": "The DFT code and BoltzTraP2 26.3.1", "known_error": "In our tests on 28 metals, its plasma frequencies missed the measured ones by 13% in the median and were mostly too high, most of all in the magnets Fe and FeSn, at 1.7 and 2.6 times the measured."}, "notes": ["BoltzTraP2 interpolated the bands from 2744 irreducible k-points. The sums over the Fermi surface are at 300 K, without spin–orbit coupling. The plasma frequency is Drude's, unscreened. All electrons are taken to have one mean free path λ, which isn't calculated. Correlations that make electrons heavier are left out.", "These are the figures of the magnetic order that is given, and can change much with that order.", "The remaining notes are on the crystal's structure and ground state.", "Without a U, r²SCAN can turn an insulating sulfide or selenide with moments into a metal, as r²SCAN did GaV₄S₈ in our tests, though most such metals had no gap in HSE06 either.", "r²SCAN can give a metal moments that are too large, or that the real one lacks, and can choose the wrong order."], "structure": {"cell": {"a": 6.683, "b": 7.107, "c": 9.749}, "sites": [["Ni", "4e", 0, 0.25, 0.632], ["Rh", "4a", 0, 0, 0], ["V", "4c", 0.25, 0.25, 0.25], ["S", "8h", 0, 0.0107, 0.2453], ["S", "8i", 0.2389, 0.25, 0.0039]], "relaxed_in": "r²SCAN", "starting_structure": "a calculated one from the Alexandria database"}, "values": {"plasma_frequency_eV": 1.95, "rms_fermi_velocity_1e5_m_per_s": 2.1, "resistivity_times_mean_free_path_1e-16_ohm_m2": 29.4, "lowest_plasma_frequency_eV": 1.72, "highest_plasma_frequency_eV": 2.15, "resistivity_times_mean_free_path_along_best_axis_1e-16_ohm_m2": 25.4, "resistivity_times_mean_free_path_along_worst_axis_1e-16_ohm_m2": 35.1, "spin_polarisation_of_current_percent": 47}, "ground_state": {"method": "r²SCAN", "program": "dft", "energy_above_hull_meV_per_atom": 22, "magnetic_order": "ferrimagnetic"}, "notes_on_the_results": {"notes": ["The plasma frequency is 2.15 eV along a, 1.96 along c and 1.72 along b, with a root mean square of 1.95.", "The resistivity times λ is 25.4 × 10⁻¹⁶ Ω m² along a, 29.3 along c and 35.1 along b, with a harmonic mean of 29.4.", "The mean plasma frequency is 1.67 eV for the majority spin and 1.00 eV for the minority spin, which add in squares. In these sums the two spins have 0.38 and 0.16 states per eV and atom, with root-mean-square velocities of 2.16 and 1.98 × 10⁵ m/s. With one relaxation time, the current's spin polarisation is 47%, in favour of the majority spin."]}, "run_times": {"this_property": ["r²SCAN single point with band energies, 16 runs (14 atoms, 384 k-points, spin-polarised): from 23 s (bands at 64 k-points) to 59 s (bands at 320 k-points) on 16 vCPUs (AMD EPYC), summing to 11 min.", "BoltzTraP2, band interpolation and Boltzmann transport, 5 runs (14 atoms): from 9 s (12 bands, 64 irreducible k-points) to 95 s (13 bands, 2,744 irreducible k-points) on 4 vCPUs (AMD EPYC), summing to 2.3 min.", "Together these used 3.1 vCPU-hours."]}}